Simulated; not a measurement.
{"formula": "MnAl6Si2", "space_group": "P-62m", "property": "Bader charges", "method": {"name": "r²SCAN, with Bader's analysis of the density", "program": "our DFT code", "known_error": "In our tests on over 100 crystals, our DFT code's and VASP's mean charges of an element differed by 0.01 e in the median, and by about 0.3 e at most, in perchlorates, where our DFT code's match a calculation with all the electrons."}, "notes": ["Sites are numbered by element in the order of the structure's list, and are given only where an element's atoms differ by 0.05 e or more.", "A Bader charge is not an oxidation state: in a salt it's usually smaller, and in an alloy it also counts how the atoms share the space.", "Our own script averages the atoms' charges, and gives any maximum of the density on a bond between two like atoms of a non-metal or metalloid to those atoms.", "Electrons between the atoms, as in an electride, count as an atom's unless the density has a maximum there.", "The remaining notes are on the crystal's structure and ground state.", "r²SCAN can give a metal moments that are too large, or that the real one lacks, and can choose the wrong order."], "values": {"mean_charges_e": {"Mn": -3.33, "Al": 1.38, "Si": -2.48}, "charges_of_unlike_sites_e": {"Al1": 1.22, "Al2": 1.55}, "mean_basin_volumes_Å3": {"Mn": 26.5, "Al": 9.4, "Si": 28.0}}, "structure": {"cell": {"a": 6.745, "c": 3.52}, "sites": [["Mn", "1a", 0, 0, 0], ["Al", "3f", 0.3744, 0, 0], ["Al", "3g", 0.7429, 0, 0.5], ["Si", "2d", "1/3", "2/3", 0.5]], "relaxed_in": "r²SCAN", "starting_structure": "a calculated one from the Alexandria database"}, "ground_state": {"method": "r²SCAN", "program": "our DFT code", "energy_above_hull_meV_per_atom": 142, "magnetic_order": "antiferromagnetic"}, "run_times": {"this_property": ["Our DFT code, r²SCAN single point with Bader charges (36 atoms, 224 k-points, spin-polarised): 2.6 min on 16 vCPUs (AMD EPYC)."]}}